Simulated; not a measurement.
{"formula": "LaCeMn2Sb2O2", "space_group": "P4mm", "property": "magnetic ordering temperature, exchange couplings and magnons", "method": {"name": "r²SCAN linear response, with a classical Monte Carlo", "program": "The DFT code and UppASD 6.0.2", "known_error": "On insulators it came within a fifth of the measured ordering temperature for 10 of 16 in our first test, but within a quarter for only 3 of 11 in a second, where it gave 0.5 to 5 times the measured one."}, "notes": ["These values belong to the calculated collinear order, which may well not be the real one, and another order would have others.", "The spins are turned slightly, with all the electrons free to relax, and the energy is mapped on E = −Σ J e·e over pairs of unit vectors, so a positive J favours parallel spins.", "The response is on a k-mesh of 160 points, with 92 empty bands and a smearing of 0.05 eV.", "The Curie–Weiss temperature is much rougher than an ordering temperature, and can have the wrong sign where couplings compete.", "For Cr, Mn, Fe and Ni, r²SCAN's couplings are about 1.1 to 1.7 times too strong (judging by Alaei et al., arXiv:2504.15764). Classical spins order too low, which partly hides that in the temperature.", "The remaining notes are on the crystal's structure and ground state.", "r²SCAN leaves the 4f electron of trivalent Ce at the Fermi level, which can make an insulator a metal. A partly filled 4f shell has several states in r²SCAN, and a calculation can end in one that is up to 0.1 eV per atom above the lowest.", "Beside the open 4f shell of trivalent Ce, Eu or Yb, the gap in r²SCAN usually opens at the 4f levels, and was 4 to 8 times too narrow in our tests on five oxides.", "r²SCAN can choose the wrong magnetic order, or give one to a crystal that really has none."], "caution": "Some of these results are doubtful; see the notes after them.", "structure": {"cell": {"a": 4.229, "c": 9.557}, "sites": [["La", "1a", 0, 0, 0], ["Ce", "1b", 0.5, 0.5, 0.2368], ["Mn", "2c", 0.5, 0, 0.6168], ["Sb", "1a", 0, 0, 0.4375], ["Sb", "1b", 0.5, 0.5, 0.7965], ["O", "2c", 0.5, 0, 0.1206]], "relaxed_in": "r²SCAN", "starting_structure": "a calculated one from the Open Quantum Materials Database"}, "values": {"curie_temperature_K": null}, "ground_state": {"method": "r²SCAN", "program": "dft", "energy_above_hull_meV_per_atom": 0, "magnetic_order": "ferrimagnetic", "kind_of_order_is_decided_in_this_method": false}, "notes_on_the_results": {"notes": ["Because of the f moments of Ce, none of the figures below is given as a value.", "In this calculation it is an insulator, with a gap of 0.25 eV. That is judged on a k-mesh, between whose points so narrow a gap may close. Its spins are Ce 0.99 and Mn 4.51 μB, with what they induce around them. Spin–orbit coupling is left out, and the functional describes the f moments of Ce badly, so what follows may be far from the truth.", "The chief couplings in meV, each with the first atom's number of such neighbours and how their spins lie: Mn–Mn −88.9 (4 at 2.99 Å, opposed), −47.7 (4 at 4.23 Å, parallel), +3.7 (4 at 5.98 Å, parallel), −0.08 (8 at 10.01 Å, opposed); Ce–Mn −2.4 (2 at 4.20 Å, opposed), +0.5 (2 at 4.20 Å, parallel).", "All of one atom's couplings add up to: Ce +4.85, Mn +192 meV. In such a sum each counts as positive where it favours this order. The model fades them out between 7 and 14 Å, and each sum is of the faded ones, though the chief couplings are given whole. Pairs that the crystal's symmetry relates have different couplings in this order, which no Heisenberg model on a rigid lattice would give. The couplings are therefore averaged, and then add up to: Ce +0.01, Mn +189 meV. In the model, parallel spins lie 243 meV per spin above this order, with the structure held.", "Cooled in UppASD, the model ends in a spiral or canted state, 7.4 meV per spin below this order. That gain is 10.5% of the cooled state's energy. In that state the Mn–Mn pairs at 2.99 Å that are opposed in this order have a mean cosine of 0.00, and the Mn–Mn pairs at 4.23 Å that are parallel in this order have a mean cosine of −1.00. That is for the averaged couplings. With those that were calculated, a small turn lowers this order's energy.", "In a classical Monte Carlo (UppASD) the cooled state orders at 270 K, against 818 K in mean field. That state isn't the collinear order that was calculated. Couplings from small turns may not hold so far from the calculated order, so they suggest only that turning some spins would lower it. In one direction its order has next to no stiffness, since its layers or chains are hardly coupled or since couplings cancel, and a lone layer or chain of such spins never quite orders. So the Monte Carlo's figure is only an estimate: the temperature at which the order spreads across the finite sample that was simulated, or across one of its layers. Whether and where the real crystal orders would depend on its anisotropy and on quantum fluctuations, which are left out. The Curie–Weiss temperature is −2030 K for these classical spins. In a ferrimagnet the Curie–Weiss temperature describes only the susceptibility far above the transition, and says little about the transition itself.", "With the same couplings, quantum spins that all had one S would have mean-field and Curie–Weiss temperatures (S + 1)/S times as large as these classical ones. But the model's moments differ in size, and if the real spins do too, no such factor holds.", "The remaining notes are on the crystal's structure and ground state.", "The magnetic order is undecided, since most of the net moment is that of Ce spins, alone or in chains or layers, on which the other spins' couplings largely cancel, and no order was obtained that differs only in that these alternate.", "In its magnetic order, a distortion shifts atoms by up to 0.01 Å, which is averaged out in the structure that is given."]}, "run_times": {"this_property": ["r²SCAN single point (8 atoms, 100 k-points, spin-polarised, light settings): 64 s on 4 vCPUs (Intel Xeon).", "r²SCAN single point with exchange couplings (8 atoms, 160 k-points, spin-polarised): 7.9 min on 16 vCPUs (Intel Xeon).", "UppASD, classical Heisenberg Monte Carlo temperature scan with the model's ground state (3 spins and 297 couplings per cell, supercells of some thousands of spins): 41 s on 16 vCPUs (AMD EPYC).", "Together these used 2.4 vCPU-hours."]}}